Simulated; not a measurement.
{"property": "core-level binding energies and their shifts (XPS)", "surface": "bare GaN(10-10)", "species": "C2H4 (ethylene), adsorbed whole. 1 of its C is bonded to 1 Ga of the surface; 1 of its C is bonded to 1 N of the surface.", "structure_from": "r²SCAN+rVV10 in our DFT code relaxed it, after a search with a learned potential. It's the lowest structure found in which the adsorbate stays whole, and its reactions, which may lead lower, weren't searched for. In that functional it lies at -1.76 eV from the clean slab and the free adsorbate.", "series": ["Core levels after adsorption of C2H4 on the bare nonpolar faces of hexagonal semiconductors, changing the compound"], "slab": "The slab was cut from the bulk crystal, with 4 bilayers and a bare, relaxed back. The lowest 2 are held. Here its cell has 48 Ga, 48 N, 2 C and 4 H in all, on 0.99 nm², which makes 1.01 of the added species per nm².", "definition": "A binding energy is the energy that takes one electron out of that atom's core shell, with the other electrons relaxed and the nuclei held, as in the main line of an X-ray photoelectron spectrum (XPS). It counts from the clean face's vacuum level, with the substrate's own lines held where they are on the clean face, as spectra are aligned in practice. A measured spectrum counts from the sample's Fermi level, and so lies several eV lower, so it's the distances between the lines here, the substrate's included, that compare with one. A shift is this line less the other, so that a positive one is a higher binding energy. Its initial-state part is the change in the depth of the shell's Kohn–Sham level without a hole, and its final-state part is the rest, which is negative where the hole is better screened. Satellites, multiplets and vibrations are left out.", "method": "Plane-wave PAW DFT in VASP 6.6.1, in r²SCAN, HSE06 and PBEsol, all on that one structure, with a cutoff of 450 eV, real-space projectors, Gaussian smearing of 0.05 eV, the Γ point, and the Coulomb kernel cut off across the vacuum. The PAW files are Ga_d, N_GW, C and H. Each energy is the difference of two self-consistent total energies, with and without the hole (ΔSCF). The hole is spherical and has no spin, and the rest of the core is frozen. The runs have no spin. The electron leaves the slab. Our own classical correction turns the thin slab, with a hole in every cell, into a thick solid with one hole. It treats the hole as a charge in a layered dielectric (after Komsa and Pasquarello, Phys. Rev. Lett. 110, 095505, 2013), whose permittivity is the slab's own answer to a field in r²SCAN. With a hole the bands' fillings are held, with few or no empty bands, so VASP's warnings of too few bands and of their order are expected. The energy is minimised until a step gains under 3 meV, or for at most 16 steps (twice, if those still gain over 30), in PBEsol from the ground state's orbitals, and then in each other functional from the last one's. That aims at the state which grows out of the ground state, though where the hole pulls an empty level down, electrons can drift into it. Charges are Bader's, from critic2, and count the hole's own. They're only a rough guide to a shift, since a hole makes its atom's basin swell, and the border between two atoms of one element moves easily. So a species' gain of Bader electrons overstates what the hole draws from the slab, most of all where its atom is bonded to the surface. A bond here is a distance within about 0.4 Å of the sum of two covalent radii.", "scale": "The calculation gives only differences, so each functional is made to match one measured line of each element, which no shift depends on: C 1s at 290.84 eV in CH4 gas (as given by Wang and Chong, 2025); Ga 2p3/2 at 1116.4 eV from the Fermi level in gallium (as given by the X-Ray Data Booklet), with HSE06 made to match r²SCAN on GaMe3 gas instead; N 1s at 405.52 eV in NH3 gas (as given by Jana and Herbert, 2023). ", "known_errors": "Our lab check was on OH, water and small molecules on oxides, half of them on TiO₂. r²SCAN missed 14 measured shifts between two lines of one element in one sample by 0.30 eV on average, or 11% of their mean size (HSE06 by 0.31 eV and PBEsol by 0.29 eV), and by 1.1 at most, and had the right sign in 14 of the 14 of 0.2 eV or more. It missed 4 distances between lines of unlike elements by 0.34 eV on average, or 0.16% (HSE06 by 0.26 eV and PBEsol by 0.53 eV), and by 0.5 at most. That met our own marks. It had no case like this one, with such a species on this sort of substrate, so these values' errors may be larger. The scale of Ga is set in a metallic crystal, and carries over to other materials less well. On such scales r²SCAN's binding energies of gases were off from measurements by -0.1 to +0.1 eV for Sn, -1.2 to -0.3 eV for Ti, -1.1 to -0.3 eV for Cr, +0.3 to +0.4 eV for Fe and +0.2 to +0.9 eV for Co (at most 0.3%), and no other element was tested. A distance between such a line and another element's has that error too, and shifts between like compounds should be surer. On the molecules by which we chose the PAW files, r²SCAN's shifts differed on average from those of all-electron PySCF, whose whole core relaxes, by 0.05 eV for C (1%; 10 molecules; 0.03 eV in the final-state part alone), 0.04 eV for Ga (2%; 4 molecules; 0.29 eV in the final-state part alone) and 0.04 eV for N (1%; 8 molecules; 0.02 eV in the final-state part alone). In tests on a few insulators and semiconductors, a line moved by 0.03 eV on average and 0.16 at most with the holes twice as far apart, at the same coverage (21 holes, in PBEsol); by 0.03 eV on average and 0.10 at most with a thicker slab (9 holes, in PBEsol); by 0.01 eV on average and 0.08 at most with a finer k-mesh (15 holes, in PBEsol); by 0.03 eV on average and 0.13 at most with a cutoff of 600 eV and exact projectors (9 holes, in r²SCAN). Between our thin slabs of one compound, the distance of the substrate's own lines from each other varies by up to about 0.4 eV (0.7 in SrTiO₃). No shift of a surface species from a free molecule was checked against measurements, and such a one also has the error of the face's vacuum level. The lines are for this coverage, and include the field of the species in the other cells. In three PBEsol tests outside metals, a quarter of the coverage moved a line by 0.14 to 0.37 eV, or 14 to 27% of the species' change to the vacuum level. A line also depends on its structure: bonds 0.02 Å shorter moved one molecule's Hf 4f by 0.22 eV.", "substrate": {"about": "Its own lines are of a hole on one atom near the clean slab's middle, which is only 5 Å under its outermost atoms, moved by their initial-state shifts to the mean of that element's atoms there.", "binding_energy_eV": {"Ga 2p3/2": {"r²SCAN": 1121.56, "HSE06": 1121.52, "PBEsol": 1121.49}, "N 1s": {"r²SCAN": 401.79, "HSE06": 401.79, "PBEsol": 402.08}}, "electronic_permittivity_in_the_slab's_middle_in_r²SCAN": 5.9, "change_of_the_vacuum_level_from_the_clean_face's_in_r²SCAN_eV": -0.16}, "lines": [{"line": "C 1s", "atom": "C1", "which_is": "C in C2H4, bonded to 2 H and C, and to N of the surface", "atoms_like_it_with_itself": 1, "bond_lengths_ang": {"H": [1.1, 1.1], "C": [1.54], "surface N": [1.52]}, "height_over_the_clean_face's_outermost_heavy_atom_ang": 1.5, "binding_energy_eV": {"r²SCAN": 290.25, "HSE06": 290.24, "PBEsol": 290.31}, "shifts": [{"from": "free C2H4's C bonded to 2 H and C", "eV": {"r²SCAN": -0.58, "HSE06": -0.61, "PBEsol": -0.62}, "initial-state_part_in_r²SCAN_eV": 1.29, "final-state_part_in_r²SCAN_eV": -1.87}], "in_r²SCAN": {"bader_charge_without_and_with_the_hole_e": [0.32, -0.77], "species'_gain_of_bader_electrons_with_the_hole": 0.68, "correction_for_the_hole's_images_already_included_eV": 3.35}}, {"line": "C 1s", "atom": "C2", "which_is": "C in C2H4, bonded to 2 H and C, and to Ga of the surface", "atoms_like_it_with_itself": 1, "bond_lengths_ang": {"H": [1.09, 1.09], "C": [1.54], "surface Ga": [1.98]}, "height_over_the_clean_face's_outermost_heavy_atom_ang": 2.0, "binding_energy_eV": {"r²SCAN": 288.47, "HSE06": 288.45, "PBEsol": 288.64}, "shifts": [{"from": "free C2H4's C bonded to 2 H and C", "eV": {"r²SCAN": -2.36, "HSE06": -2.4, "PBEsol": -2.29}, "initial-state_part_in_r²SCAN_eV": -0.14, "final-state_part_in_r²SCAN_eV": -2.22}], "in_r²SCAN": {"bader_charge_without_and_with_the_hole_e": [-0.4, -1.19], "species'_gain_of_bader_electrons_with_the_hole": 0.48, "correction_for_the_hole's_images_already_included_eV": 3.42}}, {"line": "Ga 2p3/2", "atom": "Ga3", "which_is": "surface Ga bonded to 3 N, and to C of the species", "atoms_like_it_with_itself": 1, "bond_lengths_ang": {"N": [1.95, 1.95, 2.02], "species C": [1.98]}, "height_over_the_clean_face's_outermost_heavy_atom_ang": 0.1, "binding_energy_eV": {"r²SCAN": 1121.64, "HSE06": 1121.6, "PBEsol": 1121.57}, "shifts": [{"from": "the substrate's own line", "eV": {"r²SCAN": 0.08, "HSE06": 0.09, "PBEsol": 0.08}, "initial-state_part_in_r²SCAN_eV": -0.05, "final-state_part_in_r²SCAN_eV": 0.13}], "in_r²SCAN": {"bader_charge_without_and_with_the_hole_e": [1.49, 1.77], "correction_for_the_hole's_images_already_included_eV": 3.13}}, {"line": "N 1s", "atom": "N4", "which_is": "surface N bonded to 3 Ga, and to C of the species", "atoms_like_it_with_itself": 1, "bond_lengths_ang": {"Ga": [1.91, 1.91, 2.02], "species C": [1.52]}, "height_over_the_clean_face's_outermost_heavy_atom_ang": 0.0, "binding_energy_eV": {"r²SCAN": 401.99, "HSE06": 401.99, "PBEsol": 402.29}, "shifts": [{"from": "the substrate's own line", "eV": {"r²SCAN": 0.2, "HSE06": 0.2, "PBEsol": 0.21}, "initial-state_part_in_r²SCAN_eV": -0.26, "final-state_part_in_r²SCAN_eV": 0.46}], "in_r²SCAN": {"bader_charge_without_and_with_the_hole_e": [-1.42, -1.26], "correction_for_the_hole's_images_already_included_eV": 3.11}}], "agreement_of_the_functionals": {"shifts_whose_sign_they_agree_on": 3, "shifts_whose_sign_they_disagree_on": 0, "other_shifts_within_0.1_eV_of_zero_in_one_or_more": 1, "their_mean_span": "0.04 eV, or 5% of the shifts' mean size"}, "clean_face's_top_atoms'_binding_energies_in_r²SCAN_eV": ["N bonded to 3 Ga, 0.0 Å deep: 400.98", "Ga bonded to 3 N, 0.3 Å deep: 1122.21", "Ga bonded to 4 N, 0.8 Å deep: 1121.22", "N bonded to 4 Ga, 0.9 Å deep: 402.21"], "structure": {"about": "In Å, with z along the outward normal. The atoms with lines are numbered, and the rest of the species and the slab's nearest atoms follow.", "cell_ang": [[10.845, 0.0, 0.0], [-4.937, 9.095, 0.0], [0.0, 0.0, 22.0]], "atoms": ["C1 0.00 0.00 0.00", "C2 0.70 -1.29 0.47", "Ga3 0.99 -1.80 -1.42", "N4 0.02 -0.03 -1.52", "H -1.04 0.04 0.36", "H 0.52 0.89 0.37", "H 1.61 -1.11 1.05", "H 0.06 -1.95 1.05", "Ga -1.68 -0.27 -2.35", "Ga 1.15 1.27 -2.35", "N -0.11 -3.09 -2.39", "N 2.66 -1.59 -2.39", "N -2.75 -1.56 -1.49", "N 2.81 1.46 -1.49", "N -1.35 -0.80 -4.22", "N 1.42 0.70 -4.22", "Ga 0.79 -4.80 -2.30", "Ga 3.60 -3.28 -2.30", "N 2.34 -7.64 -2.38", "N 5.14 -6.12 -2.38", "N 2.49 -4.59 -1.51", "Ga 3.67 -0.12 -1.76", "Ga -1.89 -3.14 -1.76", "Ga -0.42 -2.51 -4.24", "Ga 2.34 -1.01 -4.24", "Ga 3.35 -6.15 -1.77"]}, "run_times": ["the ground state of a slab in VASP, in PBEsol and then r²SCAN and then HSE06, with its answer to a field (102 atoms): 1,161 s on 16 vCPUs (Intel Xeon).", "a core hole of a slab in VASP, in PBEsol and then r²SCAN and then HSE06, 4 runs (102 atoms): 679 to 985 s each on 16 vCPUs (AMD EPYC, Intel Xeon)."]}